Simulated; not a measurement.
{"material": "amorphous SiO₂/largely crystalline HfO₂ with an oxide layer of 75% Ba and 25% Dy", "family": "dipole layers between amorphous silica and largely crystalline hafnia", "design": {"dopant": "Ba", "codopant": "Dy", "share": 25}, "added_cations_1e14_per_cm2": {"Ba": 5.44, "Dy": 1.81}, "method": "Learned potentials made this structure. NEP89 quenched the two films, and PET-MAD relaxed them, and then, with every mass set to 25 u, melted the middle of the stack at 5000 K, held it at 3200 K for 4.5 ps, cooled it to 1400 K in 9 ps and then to 100 K, and relaxed it. r²SCAN in our DFT code at 500 eV (PAW, Γ point, dipole correction) then relaxed it for up to 12 steps, towards 0.12 eV/Å. Atoms tagged 0 stayed where the potentials put them, and those tagged 2 moved as one body. The undoped stacks' and crystalline oxides' values were calculated beforehand in our DFT code, with the same PAW files. A threshold shift is the vacuum step of a blank, which is the same stack with a layer of HfO₂, less this stack's. The learned potential is poor for open 4f shells, so it melted Y in place of Dy, and only the DFT relaxation tells the two apart. There Dy is trivalent, with its 4f electrons held in the core, so their levels are left out of the gap.", "check_against_measurements": "This method missed its check: for six elements, differences between mean shifts were 0.32 V off, where 0.25 was allowed and predicting no change gives 0.44. That supports a large change's direction, and not its size. The other quantities are unchecked. No measured shift was compared for Ba. Measured with Dy alone, in other stacks: about −0.25 V from a 1 nm cap, of which an unknown share reached the interface (Van Elshocht et al., Journal of Vacuum Science and Technology B 27, 209, 2009).", "limits": "There is no silicon channel, gate metal or fixed charge, and the layer was put at the interface by hand. The potentials have no explicit long-range electrostatics. PET-MAD's energies favour large dipoles more than r²SCAN's do, so it probably exaggerates differences between layers. The slab's free faces can set its gap. The melt's height is fixed by an assumed volume for each oxide, which the added thickness mostly repeats.", "note": "This is one small glass. Its step scatters from glass to glass by 0.6 to 1.2 V, depending on the layer, so only the mean of many is a prediction. A state's shares are as our DFT code divides it among the atoms, and another division would give other shares.", "caution": "Some of these results are doubtful; see the notes after them.", "zero_of_the_shifts": "The blank only adds HfO₂ to HfO₂, which should shift nothing, yet its vacuum step lies 0.26 ± 0.05 V from that of the stack with no layer, for an unknown cause. So the zero of these shifts is unsure by about that much, and those from the blank were mostly more negative than the measured ones.", "threshold_shift_of_all_cells_V": {"mean": -1.202, "standard_error": 0.08, "cells": 128, "mean_from_the_stack_with_no_layer": -0.937}, "r2SCAN": {"vacuum_step_hafnia_less_silica_eV": 0.367, "slab_gap_eV": 3.774, "highest_filled_state_shares": {"O": 0.95, "Si": 0.0, "Hf": 0.05, "Ba": 0.0, "Dy": 0.0}, "lowest_empty_state_shares": {"O": 0.72, "Si": 0.23, "Hf": 0.0, "Ba": 0.04, "Dy": 0.0}, "threshold_shift_V": -1.736, "largest_force_left_eV_per_angstrom": 0.09, "dopants": {"Ba": {"effective_coordination_number": 5.36, "oxygen_bond_angstrom": 2.704, "share_of_its_oxygens_on_Si": 0.58, "share_of_its_oxygens_on_Hf": 0.48}, "Dy": {"effective_coordination_number": 5.36, "oxygen_bond_angstrom": 2.246, "share_of_its_oxygens_on_Si": 0.7, "share_of_its_oxygens_on_Hf": 0.3}}, "Si_O_Si_bridges": 42, "oxygens_on_one_Si": 12, "O_O_bonds": 0}, "structure_from_the_learned_potentials": {"cell_angstrom": [10.5, 10.5, 29.0], "elements": "O O Si O O O O Si Si O O Si O O O Si O O Si Si Si O O Si O O O Si O O Si Si O O O O O Si Si O O O Si Si O O Si O O Si O O O O O O O O O Si O Si Si O O O O Si Si O O Si Hf O O O Hf Hf O O O Hf O Hf O Hf Hf O O Hf Hf O O O O Hf O O O O Hf Hf O Hf Hf O O O O O O O O O Hf Hf Hf Hf O O O O O Hf O O Hf O O O O Hf O O O Hf Hf O O O Hf O O O O O Ba Dy O O O O O Dy O Ba Ba Ba Ba O Ba", "tags": "10001011101011000110110111110011001110110101000100010101111001010000100011221212111121222222212221121212211211221112122212211111111212221122122111111111111111111", "positions_angstrom": [[9.57, 1.142, 10.944], [0.514, 7.755, 7.806], [7.578, 5.099, 5.844], [5.448, 2.96, 7.198], [9.762, 9.03, 10.148], [6.96, 9.418, 5.627], [2.73, 4.316, 13.908], [6.143, 2.541, 11.753], [3.271, 0.165, 9.378], [1.35, 4.02, 5.26], [0.467, 10.477, 12.852], [0.034, 3.964, 6.244], [2.45, 0.314, 10.782], [0.852, 7.753, 11.884], [3.249, 5.728, 5.49], [6.077, 6.374, 8.098], [7.47, 6.648, 5.27], [10.088, 6.388, 9.758], [1.924, 0.571, 12.389], [3.808, 7.034, 6.254], [5.694, 5.644, 11.043], [6.3, 4.202, 11.397], [5.039, 7.69, 5.425], [7.561, 7.421, 12.815], [4.07, 5.898, 11.02], [7.542, 10.198, 10.176], [6.049, 1.834, 10.244], [6.019, 6.571, 15.208], [6.71, 7.757, 7.531], [0.316, 5.029, 7.436], [9.158, 0.036, 9.883], [3.086, 5.653, 14.815], [4.504, 6.445, 7.628], [2.979, 3.756, 7.331], [7.599, 2.246, 12.437], [2.682, 6.992, 14.015], [0.165, 4.068, 13.145], [4.164, 3.02, 8.155], [1.689, 3.742, 12.809], [8.829, 6.978, 11.875], [4.05, 3.232, 5.007], [2.05, 5.87, 9.127], [5.555, 2.891, 5.592], [10.083, 7.614, 10.956], [9.461, 0.794, 8.438], [3.743, 1.508, 8.564], [9.966, 0.881, 6.909], [4.784, 10.038, 9.774], [0.534, 10.145, 6.596], [2.902, 4.169, 5.74], [2.411, 9.718, 8.335], [6.292, 6.148, 9.64], [6.595, 4.036, 5.08], [1.986, 4.295, 11.242], [0.008, 2.388, 6.632], [7.508, 9.0, 12.951], [6.216, 6.804, 12.043], [2.237, 5.543, 16.202], [4.777, 5.47, 14.922], [0.559, 6.25, 8.447], [9.084, 4.483, 5.678], [6.214, 0.371, 9.54], [1.488, 8.949, 7.25], [4.07, 3.961, 9.492], [8.576, 0.774, 6.098], [6.12, 1.372, 5.417], [6.996, 5.216, 7.38], [7.029, 0.372, 6.353], [2.963, 4.998, 10.168], [2.605, 8.134, 6.364], [6.599, 0.377, 7.977], [6.583, 7.89, 5.907], [9.748, 3.816, 19.674], [0.278, 9.101, 19.813], [6.588, 5.54, 23.985], [1.668, 0.292, 22.179], [4.08, 3.602, 19.838], [2.78, 9.039, 22.46], [9.745, 8.621, 15.139], [9.445, 3.79, 21.98], [5.812, 4.124, 18.972], [1.85, 5.555, 18.301], [0.483, 7.198, 17.989], [6.896, 2.166, 18.604], [4.145, 2.042, 23.949], [1.526, 9.014, 17.934], [0.193, 0.288, 23.566], [4.198, 0.292, 21.985], [9.394, 2.041, 23.94], [2.782, 2.042, 22.469], [8.029, 5.539, 22.457], [9.392, 5.544, 23.936], [6.589, 9.035, 23.985], [8.242, 3.74, 18.169], [1.336, 2.04, 23.993], [5.444, 0.286, 23.57], [4.196, 3.789, 21.985], [8.256, 8.98, 20.336], [10.365, 10.351, 17.608], [6.915, 3.787, 22.178], [4.145, 7.481, 19.84], [5.443, 7.287, 23.563], [2.787, 0.171, 18.191], [5.443, 3.788, 23.57], [8.031, 2.039, 22.462], [8.437, 7.227, 18.313], [3.281, 5.584, 20.196], [1.666, 3.79, 22.179], [8.335, 5.484, 20.249], [2.974, 9.042, 20.414], [9.443, 7.288, 21.974], [6.916, 0.288, 22.175], [0.477, 5.551, 20.027], [3.005, 7.428, 18.246], [8.852, 9.967, 16.276], [0.191, 3.79, 23.568], [7.057, 8.802, 18.712], [2.779, 5.541, 22.463], [1.335, 5.542, 23.987], [9.447, 0.293, 21.978], [5.2, 9.409, 19.145], [4.194, 7.287, 21.979], [6.588, 2.036, 23.989], [3.858, 0.333, 19.854], [7.959, 0.307, 18.473], [7.128, 9.083, 16.752], [9.594, 0.335, 19.747], [2.869, 2.044, 20.408], [8.253, 2.095, 20.33], [1.97, 9.178, 16.06], [0.149, 2.007, 19.437], [0.19, 7.289, 23.56], [8.626, 0.923, 15.022], [1.662, 7.29, 22.168], [4.146, 9.037, 23.935], [8.029, 9.038, 22.455], [7.166, 5.516, 18.512], [5.28, 1.78, 19.712], [6.913, 7.289, 22.168], [1.337, 9.036, 23.985], [9.841, 7.267, 19.819], [9.395, 9.04, 23.93], [4.144, 5.542, 23.94], [5.98, 7.004, 19.222], [7.409, 6.481, 14.184], [0.241, 4.342, 17.856], [1.324, 2.164, 17.079], [8.759, 0.356, 12.92], [6.073, 1.744, 16.892], [2.937, 3.816, 18.274], [5.349, 7.974, 14.928], [6.746, 5.892, 16.522], [5.029, 2.268, 12.82], [1.205, 8.674, 14.067], [1.951, 2.147, 12.669], [6.403, 3.084, 14.873], [4.58, 10.013, 16.096], [4.188, 8.382, 12.306], [9.322, 3.822, 11.109], [2.883, 10.189, 13.361], [9.724, 6.069, 15.946]]}, "structure_after_r2SCAN": {"cell_angstrom": [10.5, 10.5, 29.0], "elements": "O O Si O O O O Si Si O O Si O O O Si O O Si Si Si O O Si O O O Si O O Si Si O O O O O Si Si O O O Si Si O O Si O O Si O O O O O O O O O Si O Si Si O O O O Si Si O O Si Hf O O O Hf Hf O O O Hf O Hf O Hf Hf O O Hf Hf O O O O Hf O O O O Hf Hf O Hf Hf O O O O O O O O O Hf Hf Hf Hf O O O O O Hf O O Hf O O O O Hf O O O Hf Hf O O O Hf O O O O O Ba Dy O O O O O Dy O Ba Ba Ba Ba O Ba", "tags": "10001011101011000110110111110011001110110101000100010101111001010000100011221212111121222222212221121212211211221112122212211111111212221122122111111111111111111", "positions_angstrom": [[9.59, 1.16, 10.905], [0.514, 7.755, 7.806], [7.578, 5.099, 5.844], [5.448, 2.96, 7.198], [9.731, 9.032, 10.071], [6.96, 9.418, 5.627], [2.805, 4.433, 13.665], [6.134, 2.506, 11.752], [3.276, 0.17, 9.36], [1.35, 4.02, 5.26], [0.503, 10.548, 12.76], [0.034, 3.964, 6.244], [2.446, 0.367, 10.727], [0.841, 7.778, 11.785], [3.249, 5.728, 5.49], [6.077, 6.374, 8.098], [7.47, 6.648, 5.27], [10.068, 6.376, 9.721], [1.946, 0.655, 12.322], [3.808, 7.034, 6.254], [5.648, 5.637, 11.037], [6.175, 4.184, 11.462], [5.039, 7.69, 5.425], [7.559, 7.469, 12.706], [4.04, 5.954, 10.964], [7.535, 10.234, 10.175], [6.012, 1.859, 10.211], [6.057, 6.642, 15.032], [6.71, 7.757, 7.531], [0.316, 5.029, 7.436], [9.151, 0.048, 9.869], [3.158, 5.772, 14.569], [4.504, 6.445, 7.628], [2.979, 3.756, 7.331], [7.635, 2.266, 12.336], [2.8, 7.107, 13.754], [0.178, 4.158, 13.077], [4.164, 3.02, 8.155], [1.688, 3.829, 12.684], [8.814, 7.012, 11.776], [4.05, 3.232, 5.007], [2.074, 5.931, 9.056], [5.555, 2.891, 5.592], [10.067, 7.629, 10.885], [9.461, 0.794, 8.438], [3.743, 1.508, 8.564], [9.966, 0.881, 6.909], [4.788, 10.04, 9.742], [0.534, 10.145, 6.596], [2.902, 4.169, 5.74], [2.411, 9.718, 8.335], [6.29, 6.058, 9.62], [6.595, 4.036, 5.08], [1.912, 4.335, 11.096], [0.008, 2.388, 6.632], [7.46, 9.048, 12.798], [6.219, 6.815, 11.969], [2.282, 5.675, 15.927], [4.832, 5.548, 14.697], [0.559, 6.25, 8.447], [9.084, 4.483, 5.678], [6.208, 0.392, 9.536], [1.488, 8.949, 7.25], [4.068, 3.984, 9.469], [8.576, 0.774, 6.098], [6.12, 1.372, 5.417], [6.996, 5.216, 7.38], [7.029, 0.372, 6.353], [2.961, 5.048, 10.108], [2.605, 8.134, 6.364], [6.599, 0.377, 7.977], [6.583, 7.89, 5.907], [9.876, 3.916, 19.379], [0.392, 9.192, 19.561], [6.71, 5.643, 23.677], [1.791, 0.395, 21.871], [4.189, 3.697, 19.544], [2.902, 9.142, 22.152], [9.758, 8.808, 14.868], [9.568, 3.894, 21.672], [5.949, 4.2, 18.741], [1.981, 5.659, 18.043], [0.602, 7.306, 17.737], [7.02, 2.278, 18.354], [4.268, 2.145, 23.641], [1.68, 9.107, 17.75], [0.315, 0.392, 23.258], [4.321, 0.396, 21.677], [9.516, 2.145, 23.632], [2.905, 2.145, 22.161], [8.152, 5.642, 22.149], [9.515, 5.648, 23.628], [6.711, 9.138, 23.677], [8.353, 3.85, 17.855], [1.459, 2.143, 23.685], [5.566, 0.39, 23.262], [4.318, 3.892, 21.677], [8.366, 9.097, 20.026], [10.513, 10.452, 17.388], [7.037, 3.891, 21.87], [4.264, 7.586, 19.549], [5.565, 7.39, 23.255], [2.928, 0.294, 17.892], [5.566, 3.891, 23.262], [8.153, 2.142, 22.154], [8.55, 7.313, 18.015], [3.39, 5.683, 19.892], [1.788, 3.893, 21.871], [8.469, 5.585, 19.965], [3.063, 9.144, 20.081], [9.565, 7.392, 21.666], [7.038, 0.392, 21.867], [0.601, 5.644, 19.749], [3.14, 7.5, 17.949], [8.942, 10.121, 16.12], [0.313, 3.893, 23.26], [7.153, 8.881, 18.433], [2.902, 5.645, 22.155], [1.457, 5.646, 23.679], [9.569, 0.397, 21.67], [5.296, 9.491, 18.834], [4.316, 7.39, 21.671], [6.71, 2.139, 23.681], [3.988, 0.439, 19.562], [8.094, 0.403, 18.16], [7.215, 9.187, 16.482], [9.721, 0.429, 19.464], [2.981, 2.144, 20.092], [8.376, 2.193, 20.02], [2.065, 9.243, 15.86], [0.274, 2.112, 19.165], [0.313, 7.392, 23.252], [8.7, 1.091, 14.888], [1.784, 7.393, 21.86], [4.268, 9.141, 23.627], [8.152, 9.142, 22.147], [7.269, 5.604, 18.285], [5.405, 1.874, 19.442], [7.036, 7.392, 21.86], [1.46, 9.14, 23.677], [9.953, 7.361, 19.536], [9.517, 9.144, 23.622], [4.266, 5.646, 23.632], [6.116, 7.104, 19.006], [7.47, 6.527, 14.056], [0.361, 4.438, 17.579], [1.458, 2.246, 16.822], [8.79, 0.352, 12.868], [6.155, 1.853, 16.657], [3.086, 3.935, 17.948], [5.414, 8.05, 14.729], [6.753, 5.964, 16.338], [5.097, 2.094, 12.849], [1.274, 8.746, 13.924], [1.96, 2.236, 12.565], [6.606, 3.246, 14.776], [4.684, 10.186, 15.841], [4.36, 8.568, 12.258], [9.29, 3.834, 11.062], [2.92, 10.296, 13.282], [9.811, 6.171, 15.743]]}, "notes_on_the_results": {"known_limit": "Where our DFT code holds a lanthanide's 4f shell in the core, it uses pslibrary's PAW files with an added f projector. That projector was set by agreement with VASP, so a repeat in VASP isn't wholly independent. "}, "run_times": ["melt and quench of 2 cells with the learned potential PET-MAD, 64 runs (161 atoms): 2,192 to 5,043 s each on 4 vCPUs (AMD EPYC, Intel Xeon).", "r²SCAN relaxation in our DFT code, 128 runs (161 atoms): 113 to 1,314 s each on 16 vCPUs (AMD EPYC, Intel Xeon).", "HSE06 single point in our DFT code, 4 runs (161 atoms): 537 to 1,134 s each on 16 vCPUs (AMD EPYC, Intel Xeon)."]}